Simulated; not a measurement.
{"title": "HCl splitting its H–Cl bond, from starts over Ru and O, on bare RuO₂(110)", "sort": "an etchant's dissociation", "process": "chemical etching, by neutral molecules or atoms in a vacuum, with no ions, light or solvent", "equation": "the surface + HCl(g) → Cl (on 1 Ru) + H (on 1 O)", "notation": "A star marks an atom that is bound to the rest of the solid, a dot a dangling bond, and (g) one molecule or atom in the gas.", "surface": "bare RuO₂(110).", "molecules": ["HCl, hydrogen chloride"], "series": [{"series": "A molecule parts over two of the surface's atoms (the proton's relay: none; the surface: bare RuO₂(110); the atoms to which its halves are drawn: Ru and O)", "what_changes": "the etchant", "here": "HCl"}, {"series": "A molecule parts over two of the surface's atoms (the etchant: HCl; the proton's relay: none; the atoms to which its halves are drawn: a cation and O)", "what_changes": "the surface and its site", "here": "bare RuO₂(110); Ru and O"}], "method": {"slab": "The slab was cut from the bulk crystal, with 3 trilayers. The lowest is held at the bulk's places. For this record DFT relaxed all but the 36 held atoms of the slab's 108 (Ru₃₆O₇₂), in a periodic cell of 11.25 by 11.25 Å at 112° (1.18 nm²) that is 25 Å high.", "dft": "Plane-wave PAW DFT, with a cutoff of 540 eV (around which the plane waves fade out), a 3×3 mesh of k-points centred on Γ, Gaussian smearing of 0.2 eV and a dipole correction. Each gas is one molecule in a box, at the same cutoff. Structures were converged on r²SCAN+rVV10's own forces, to 0.03 eV/Å unless a doubt says otherwise, by our optimiser, in which a learned potential only chooses the next point. Each energy is then a single point with a search for lower electronic states, magnetic ones included. That search keeps the metal's magnetic order.", "search": "Paths were searched with the potential PET-MAD (PET-MAD-S 1.6, learned from r²SCAN without spin), with D3(BJ) added. From 2 choices of reacting atoms it relaxed 80 poses with the bonds half made, tried to climb from 2 of them to saddles, and drove the bonds from 10 other starts, and found 10 paths, repeats included. One of the lowest paths was then tried in DFT. A lower path, or another reaction altogether, may exist. Any barrier between the gas and the path's start wasn't searched for in DFT. Beside those counts, a second search from 22 new starts, with another learned potential, offered DFT no further path.", "zero_point_terms": "They are harmonic, from the vibrations of 11 atoms at and around the reacting bonds, with all the others held."}, "known_errors": ["This sort of step hasn't been checked against measurements. Where 17 saddles from the same search were set against experiments, mostly for small molecules on silicon and metals, r²SCAN+rVV10's energy from the gas was off by 0.38 eV on average (70% of their mean size), and too low in 16. In a related check of 14 measured bonds of H, O, Cl and I atoms to metals, r²SCAN+rVV10 overbound by a mean 12% (28% in the four with a halogen), where RPBE erred by 5%.", "In a random 44 steps with a whole barrier, a harder search from another seed moved that by a mean 0.04 eV (3%), and lowered no highest saddle by over 0.05 eV, but in two it found only a barrier 0.3 or 0.5 eV (5 or 48%) higher. Of eight with a partial or stray path, it lowered one by 1.05 eV (75% of those barriers' mean). Of 11 with no barrier, it gave a saddle in one. ", "Energies are electronic ones, extrapolated to no smearing, with no zero-point, thermal or entropy terms and no spin–orbit coupling. They hold for this slab and coverage, and the slab's size wasn't varied for this case."], "reacting_bonds": {"mechanism_searched": "The molecule's Cl is drawn towards Ru, but may end elsewhere. Its H is drawn towards O, but may end elsewhere.", "site_and_mechanism": "over two atoms that aren't bonded", "bonds_to_break": ["Cl109–H110"], "pairs_that_the_search_drew_together": ["Ru79–Cl109", "O107–H110"]}, "outcome": "No barrier was found along this path. DFT followed it downhill to the reacted state. It starts 0.22 eV below the reactants apart, with the gas's nearest atom 2.5 Å from one of the surface's.", "values": [{"quantity": "barrier from the path's start to its end", "definition": "No saddle was found, in r²SCAN+rVV10. The other methods didn't test that.", "eV": {"r²SCAN+rVV10": 0.0}}, {"quantity": "reaction energy", "definition": "The energy of the path's end less that of the reactants apart. It's negative where the step releases energy. The product is the minimum in which this path ends, and may not be the lowest.", "eV": {"r²SCAN+rVV10": -2.2, "rev-vdW-DF2": -2.02, "RPBE": -1.36}, "zero_point_term_to_add_eV": {"r²SCAN+rVV10": 0.17}}], "notes": ["In rev-vdW-DF2 the atoms' moments differ much from r²SCAN+rVV10's in the surface before the step and the path's end.", "In RPBE the atoms' moments differ much from r²SCAN+rVV10's in the surface before the step and the path's end."], "states": {"about": "All of these are r²SCAN+rVV10's, unless a key names another method. An atom's number is its place in the cell, and a bonded neighbour is any atom within about 1.3 times the sum of the covalent radii, which at a saddle can be a mere contact. Energies count from the surface before the step, with any arriving gas far away. Stiff vibrations are the harmonic ones above 1300 cm⁻¹, of the atoms around the reacting bonds alone. Atoms' moments are Hirshfeld's. Where a molecule has no bound empty level, its LUMO is a state of its box. A d band's centre is taken from 10 eV below the Fermi level to 5 eV above. The dipole is the whole cell's, and is positive where its positive end is on top.", "in_order": [{"state": "the surface before the step", "is": "a minimum", "bonded_neighbours_Å": {"Ru79": "O67 1.85, O93 1.97, O91 1.97, O101 1.97, O100 1.97", "O107": "Ru88 1.91, Ru89 1.91"}, "bader_charges_e": {"Ru79": 1.74, "O107": -0.82}, "moments_muB": {"cell": 10.12, "Ru79": -0.88, "O107": 0.41}, "work_function_eV": 5.67, "d_band_centres_from_the_fermi_level_eV": {"Ru79": -1.42}, "cell's_moment_by_method_muB": {"r²SCAN+rVV10": 10.1, "rev-vdW-DF2": 6.4, "RPBE": 7.6}, "dipole_e_Å": 0.07}, {"state": "the arriving gas", "is": "a molecule of HCl", "lengths_Å": {"Cl109–H110": 1.28}, "stiff_vibrations_per_cm": [2974], "bonded_neighbours_Å": {"Cl109": "H110 1.28", "H110": "Cl109 1.28"}, "bader_charges_e": {"Cl109": -0.29, "H110": 0.29}, "homo_lumo_gap_eV": {"r²SCAN+rVV10": 7.77}}, {"state": "the path's start", "is": "no minimum, but the point from which DFT's free relaxation began, as the potential's search placed it", "energy_eV": -0.22, "lengths_Å": {"Cl109–H110": 1.28, "Ru79–Cl109": 4.53, "O107–H110": 2.53}}, {"state": "the path's end", "is": "a minimum", "energy_eV": -2.2, "lengths_Å": {"Cl109–H110": 2.29, "Ru79–Cl109": 2.32, "O107–H110": 0.98}, "stiff_vibrations_per_cm": [3521], "bonded_neighbours_Å": {"Ru79": "O67 1.95, O91 1.98, O93 1.98, O101 1.99, O100 1.99, Cl109 2.32", "O107": "H110 0.98, Ru88 2.05, Ru89 2.05", "Cl109": "Ru79 2.32", "H110": "O107 0.98"}, "bader_charges_e": {"Ru79": 1.79, "O107": -1.09, "Cl109": -0.51, "H110": 0.61, "sum over the atoms from the gas": 0.1}, "moments_muB": {"cell": 9.32, "Ru79": -1.05, "O107": 0.07, "Cl109": -0.08, "H110": 0.0}, "work_function_eV": 6.0, "dipole_e_Å": -0.13}]}, "structures": {"about": "Positions in Å of the reacting groups and the atoms that hold them, with the vacuum along +z. The minima and saddles are r²SCAN+rVV10's. The slab is periodic in its plane, so two bonded atoms may be printed a cell apart.", "the path's start": "O67 7.89 6.10 11.57; Ru79 7.88 6.10 13.43; Ru88 4.83 4.35 13.67; Ru89 7.40 2.61 13.67; O91 9.85 6.22 13.61; O93 7.28 7.96 13.61; O100 5.92 5.97 13.62; O101 8.49 4.23 13.62; O107 6.11 3.48 14.80; Cl109 7.40 4.88 17.77; H110 6.65 4.00 17.22", "the path's end": "O67 7.89 6.10 11.61; Ru79 7.88 6.08 13.56; Ru88 4.79 4.37 13.59; Ru89 7.43 2.59 13.59; O91 9.85 6.21 13.59; O93 7.26 7.96 13.59; O100 5.89 5.95 13.54; O101 8.49 4.19 13.53; O107 6.12 3.49 14.88; Cl109 7.80 5.98 15.88; H110 6.54 4.10 15.52"}, "notes_on_the_results": {"doubts": ["This slab's lowest state is magnetic in r²SCAN+rVV10, and more weakly so in RPBE, which wasn't checked against a measurement."]}, "run_times": ["search for the step's paths with the learned potential PET-MAD and D3(BJ) (110 atoms): 491 s on 16 vCPUs (AMD EPYC).", "starts for a second search with the learned potential PET-MAD and D3(BJ) (110 atoms): 192 s on 8 vCPUs (Intel Xeon).", "searches for saddles and their ends with a learned potential, and not DFT (110 atoms): 6 s on one shared H100.", "r²SCAN+rVV10 relaxation, with the learned potential PET-MAD choosing the steps (108 atoms): 795 s on 32 vCPUs (Intel Xeon).", "r²SCAN+rVV10 single point, with a search for lower electronic states, 3 runs (108 to 110 atoms): 286 to 888 s each on 32 vCPUs (AMD EPYC, AMD EPYC 9755).", "r²SCAN+rVV10 relaxation of a molecule in the DFT code, with the learned potential PET-MAD choosing the steps (2 atoms): 11 s on 8 vCPUs (AMD EPYC).", "r²SCAN+rVV10 single point of a molecule in the DFT code, with a search for lower electronic states (2 atoms): 15 s on 8 vCPUs (AMD EPYC).", "r²SCAN+rVV10 search for saddles and their ends in the DFT code, with the learned potential PET-MAD choosing the steps (110 atoms): 1,131 s on 32 vCPUs (AMD EPYC).", "rev-vdW-DF2 single point of a molecule in the DFT code, with a search for lower electronic states (2 atoms): 12 s on 8 vCPUs (AMD EPYC).", "RPBE single point of a molecule in the DFT code, with a search for lower electronic states (2 atoms): 6 s on 8 vCPUs (AMD EPYC).", "rev-vdW-DF2 single point, with a search for lower electronic states, 2 runs (108 to 110 atoms): 340 to 725 s each on 32 vCPUs (AMD EPYC, Intel Xeon).", "RPBE single point, with a search for lower electronic states, 2 runs (108 to 110 atoms): 530 to 703 s each on 32 vCPUs (Intel Xeon).", "r²SCAN+rVV10 force constants by finite differences in the DFT code, 2 runs (108 to 110 atoms): 2,621 to 4,340 s each on 32 vCPUs (AMD EPYC).", "r²SCAN+rVV10 force constants by finite differences in the DFT code (2 atoms): 27 s on 8 vCPUs (AMD EPYC)."]}